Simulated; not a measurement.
{"material": "amorphous Ge₀.₉Be₀.₁O₁.₉ on 4H-SiC", "family": "amorphous insulators on GaN and silicon carbide", "design": {"channel": "4H-SiC", "host": "Ge", "guest": "Be", "share": 0.1, "nitrogen": 0}, "what": "one periodic stack of amorphous Ge₀.₉Be₀.₁O₁.₉ and 4H-SiC(0001), with two interfaces", "formula": "Be4C120Ge34H24O84Si120", "method": "Quenched from the melt with the learned potential PET-MAD, and partly relaxed in r²SCAN with the channel's inner planes held. The barriers use this stack's line-up, HSE06 edges for the channel, and dielectric-dependent PBE0 edges for the vibrating glass. The channel is two mirrored halves, whose backs are capped with hydrogen and face each other across a gap.", "check_against_measurements": {"summary": "Barriers for holes were compared with 18 photoemission values from three groups, mostly of simple oxides on GaN. A change of insulator within one group's values was 0.63 eV off, against 1.03 eV for predicting no change, but among the metal oxides alone it was hardly better than predicting no change. Barriers for electrons failed the same check (1.6 eV off, no better than no change), and oxynitrides, the interface's own dipole and the other properties are unchecked.", "properties": {"barrier for holes": {"bar": "missed, with an error in a change of 0.63 eV, where 0.5 was allowed and predicting no change gives 1.03", "least_change_taken_as_resolved": "0.65 eV"}}, "failed": {"barrier for electrons": "an error in a change of 1.63 eV, against a bar of 0.50 and 1.60 for predicting no change"}}, "known_limit": "Against 12 measured cases on GaN and SiC, ten of this method's conduction edges were within about 0.8 eV, as often high as low. MgO's was about 3 eV too low, and that of an oxide of Al and Ti 1.5 eV too high. So a change in the barrier for electrons between insulators was no better than predicting none.", "caveats": ["By our own rule, a cell is partly crystallised if its cations' strongest Bragg peak is over half a perfect crystal's. Glassy ones have 0.15 to 0.4 of it, and some lie between.", "The hybrid's gaps of these glasses can miss those of real films by about 2 eV either way. Silica's is 9.9 eV against a measured 8.9 (Afanas'ev and Stesmans, 2000), and MgO's barriers on GaN are 2.3 eV for holes and 0.1 for electrons, against a measured 1.2 and 2.8 (Supardan and colleagues, 2019)."], "quench_ps": 13.8, "partly_crystallised": false, "strongest_bragg_peak_of_the_cations": 0.209, "barriers_ev": {"electrons": 0.567, "holes": 3.046}, "r2scan_gap_at_one_k_point_ev": 2.564, "largest_force_left_ev_angstrom": 0.1, "structure_from_learned_potential": {"lattice_angstrom": [[9.228, 5.328, 0.0], [-9.228, 5.328, 0.0], [0.0, 0.0, 48.21]], "sites_fractional": [["Si", 0.003, 0.502, 0.5686], ["Si", 0.1618, 0.831, 0.5687], ["Si", 0.9993, 0.0013, 0.5676], ["Si", 0.1644, 0.3317, 0.5692], ["Si", 0.3365, 0.6737, 0.5681], ["Si", 0.3281, 0.1665, 0.5695], ["Si", 0.4962, 0.4989, 0.5697], ["Si", 0.6635, 0.8326, 0.5679], ["Si", 0.4992, 0.0031, 0.5669], ["Si", 0.6658, 0.3338, 0.5678], ["Si", 0.8302, 0.6682, 0.5686], ["Si", 0.8291, 0.1666, 0.5687], ["C", 0.1672, 0.6683, 0.5552], ["C", 0.3291, 0.9997, 0.5562], ["C", 0.1657, 0.1682, 0.5547], ["C", 0.3309, 0.5015, 0.5565], ["C", 0.5004, 0.8368, 0.5544], ["C", 0.497, 0.3329, 0.5562], ["C", 0.6628, 0.6649, 0.5555], ["C", 0.8312, 0.0003, 0.5558], ["C", 0.6658, 0.1682, 0.5542], ["C", 0.8343, 0.502, 0.5561], ["C", 0.9976, 0.8333, 0.5553], ["C", 0.9983, 0.3329, 0.5563], ["Si", 0.1668, 0.6669, 0.5162], ["Si", 0.3322, 0.0, 0.5165], ["Si", 0.1668, 0.1671, 0.5161], ["Si", 0.3328, 0.5, 0.5168], ["Si", 0.5001, 0.8339, 0.5158], ["Si", 0.4991, 0.3331, 0.5167], ["Si", 0.6658, 0.6659, 0.5164], ["Si", 0.8329, 0.0002, 0.5164], ["Si", 0.6667, 0.1669, 0.5157], ["Si", 0.8337, 0.5004, 0.5165], ["Si", 0.9996, 0.8332, 0.5162], ["Si", 0.9997, 0.3331, 0.5166], ["C", 0.1667, 0.5, 0.5033], ["C", 0.3333, 0.8333, 0.5033], ["C", 0.1667, 1.0, 0.5033], ["C", 0.3333, 0.3333, 0.5033], ["C", 0.5, 0.6667, 0.5033], ["C", 0.5, 0.1667, 0.5033], ["C", 0.6667, 0.5, 0.5033], ["C", 0.8333, 0.8333, 0.5033], ["C", 0.6667, 1.0, 0.5033], ["C", 0.8333, 0.3333, 0.5033], ["C", 0.0, 0.6667, 0.5033], ["C", 0.0, 0.1667, 0.5033], ["Si", 0.1667, 0.5, 0.464], ["Si", 0.3333, 0.8333, 0.464], ["Si", 0.1667, 1.0, 0.464], ["Si", 0.3333, 0.3333, 0.464], ["Si", 0.5, 0.6667, 0.464], ["Si", 0.5, 0.1667, 0.464], ["Si", 0.6667, 0.5, 0.464], ["Si", 0.8333, 0.8333, 0.464], ["Si", 0.6667, 1.0, 0.464], ["Si", 0.8333, 0.3333, 0.464], ["Si", 0.0, 0.6667, 0.464], ["Si", 0.0, 0.1667, 0.464], ["C", 0.1667, 0.6667, 0.4509], ["C", 0.3333, 0.0, 0.4509], ["C", 0.1667, 0.1667, 0.4509], ["C", 0.3333, 0.5, 0.4509], ["C", 0.5, 0.8333, 0.4509], ["C", 0.5, 0.3333, 0.4509], ["C", 0.6667, 0.6667, 0.4509], ["C", 0.8333, 0.0, 0.4509], ["C", 0.6667, 0.1667, 0.4509], ["C", 0.8333, 0.5, 0.4509], ["C", 0.0, 0.8333, 0.4509], ["C", 0.0, 0.3333, 0.4509], ["Si", 0.1667, 0.6667, 0.4117], ["Si", 0.3333, 0.0, 0.4117], ["Si", 0.1667, 0.1667, 0.4117], ["Si", 0.3333, 0.5, 0.4117], ["Si", 0.5, 0.8333, 0.4117], ["Si", 0.5, 0.3333, 0.4117], ["Si", 0.6667, 0.6667, 0.4117], ["Si", 0.8333, 0.0, 0.4117], ["Si", 0.6667, 0.1667, 0.4117], ["Si", 0.8333, 0.5, 0.4117], ["Si", 0.0, 0.8333, 0.4117], ["Si", 0.0, 0.3333, 0.4117], ["C", 1.0, 0.5, 0.3988], ["C", 0.1667, 0.8333, 0.3988], ["C", 0.0, 0.0, 0.3988], ["C", 0.1667, 0.3333, 0.3988], ["C", 0.3333, 0.6667, 0.3988], ["C", 0.3333, 0.1667, 0.3988], ["C", 0.5, 0.5, 0.3988], ["C", 0.6667, 0.8333, 0.3988], ["C", 0.5, 1.0, 0.3988], ["C", 0.6667, 0.3333, 0.3988], ["C", 0.8333, 0.6667, 0.3988], ["C", 0.8333, 0.1667, 0.3988], ["Si", 1.0, 0.5, 0.3595], ["Si", 0.1667, 0.8333, 0.3595], ["Si", 0.0, 0.0, 0.3595], ["Si", 0.1667, 0.3333, 0.3595], ["Si", 0.3333, 0.6667, 0.3595], ["Si", 0.3333, 0.1667, 0.3595], ["Si", 0.5, 0.5, 0.3595], ["Si", 0.6667, 0.8333, 0.3595], ["Si", 0.5, 1.0, 0.3595], ["Si", 0.6667, 0.3333, 0.3595], ["Si", 0.8333, 0.6667, 0.3595], ["Si", 0.8333, 0.1667, 0.3595], ["C", 0.1667, 0.6667, 0.3464], ["C", 0.3333, 0.0, 0.3464], ["C", 0.1667, 0.1667, 0.3464], ["C", 0.3333, 0.5, 0.3464], ["C", 0.5, 0.8333, 0.3464], ["C", 0.5, 0.3333, 0.3464], ["C", 0.6667, 0.6667, 0.3464], ["C", 0.8333, 0.0, 0.3464], ["C", 0.6667, 0.1667, 0.3464], ["C", 0.8333, 0.5, 0.3464], ["C", 0.0, 0.8333, 0.3464], ["C", 0.0, 0.3333, 0.3464], ["H", 0.1667, 0.6667, 0.3242], ["H", 0.3333, 0.0, 0.3242], ["H", 0.1667, 0.1667, 0.3242], ["H", 0.3333, 0.5, 0.3242], ["H", 0.5, 0.8333, 0.3242], ["H", 0.5, 0.3333, 0.3242], ["H", 0.6667, 0.6667, 0.3242], ["H", 0.8333, 0.0, 0.3242], ["H", 0.6667, 0.1667, 0.3242], ["H", 0.8333, 0.5, 0.3242], ["H", 0.0, 0.8333, 0.3242], ["H", 0.0, 0.3333, 0.3242], ["Si", 0.0069, 0.509, 0.9987], ["Si", 0.1655, 0.836, 0.0007], ["Si", 0.0015, 0.0078, 0.9987], ["Si", 0.1703, 0.3374, 0.0016], ["Si", 0.338, 0.6738, 0.0003], ["Si", 0.3357, 0.1692, 0.0006], ["Si", 0.4989, 0.4986, 0.0002], ["Si", 0.6657, 0.8306, 0.9998], ["Si", 0.4993, 0.0005, 0.0006], ["Si", 0.6709, 0.336, 0.9996], ["Si", 0.8323, 0.6678, 0.0004], ["Si", 0.8351, 0.1691, 1.0], ["C", 0.1697, 0.6712, 0.0133], ["C", 0.3331, 0.0016, 0.0132], ["C", 0.1683, 0.1692, 0.0136], ["C", 0.3344, 0.5047, 0.0133], ["C", 0.5032, 0.8366, 0.0135], ["C", 0.5033, 0.334, 0.0134], ["C", 0.6657, 0.6657, 0.0132], ["C", 0.8328, 0.0007, 0.0124], ["C", 0.6678, 0.1677, 0.0125], ["C", 0.8377, 0.5032, 0.0126], ["C", 0.9989, 0.8383, 0.0122], ["C", 0.0022, 0.3384, 0.0123], ["Si", 0.167, 0.6671, 0.0523], ["Si", 0.3332, 0.0003, 0.0523], ["Si", 0.1667, 0.1667, 0.0524], ["Si", 0.3335, 0.5009, 0.0524], ["Si", 0.5007, 0.8339, 0.0524], ["Si", 0.5009, 0.3335, 0.0522], ["Si", 0.6664, 0.6663, 0.0522], ["Si", 0.8332, 0.9999, 0.0519], ["Si", 0.6668, 0.1668, 0.052], ["Si", 0.8342, 0.5005, 0.052], ["Si", 0.9997, 0.8347, 0.0519], ["Si", 0.0004, 0.3346, 0.052], ["C", 0.1667, 0.5, 0.0652], ["C", 0.3333, 0.8333, 0.0652], ["C", 0.1667, 1.0, 0.0652], ["C", 0.3333, 0.3333, 0.0652], ["C", 0.5, 0.6667, 0.0652], ["C", 0.5, 0.1667, 0.0652], ["C", 0.6667, 0.5, 0.0652], ["C", 0.8333, 0.8333, 0.0652], ["C", 0.6667, 1.0, 0.0652], ["C", 0.8333, 0.3333, 0.0652], ["C", 0.0, 0.6667, 0.0652], ["C", 0.0, 0.1667, 0.0652], ["Si", 0.1667, 0.5, 0.1045], ["Si", 0.3333, 0.8333, 0.1045], ["Si", 0.1667, 1.0, 0.1045], ["Si", 0.3333, 0.3333, 0.1045], ["Si", 0.5, 0.6667, 0.1045], ["Si", 0.5, 0.1667, 0.1045], ["Si", 0.6667, 0.5, 0.1045], ["Si", 0.8333, 0.8333, 0.1045], ["Si", 0.6667, 1.0, 0.1045], ["Si", 0.8333, 0.3333, 0.1045], ["Si", 0.0, 0.6667, 0.1045], ["Si", 0.0, 0.1667, 0.1045], ["C", 0.1667, 0.6667, 0.1175], ["C", 0.3333, 0.0, 0.1175], ["C", 0.1667, 0.1667, 0.1175], ["C", 0.3333, 0.5, 0.1175], ["C", 0.5, 0.8333, 0.1175], ["C", 0.5, 0.3333, 0.1175], ["C", 0.6667, 0.6667, 0.1175], ["C", 0.8333, 0.0, 0.1175], ["C", 0.6667, 0.1667, 0.1175], ["C", 0.8333, 0.5, 0.1175], ["C", 0.0, 0.8333, 0.1175], ["C", 0.0, 0.3333, 0.1175], ["Si", 0.1667, 0.6667, 0.1567], ["Si", 0.3333, 0.0, 0.1567], ["Si", 0.1667, 0.1667, 0.1567], ["Si", 0.3333, 0.5, 0.1567], ["Si", 0.5, 0.8333, 0.1567], ["Si", 0.5, 0.3333, 0.1567], ["Si", 0.6667, 0.6667, 0.1567], ["Si", 0.8333, 0.0, 0.1567], ["Si", 0.6667, 0.1667, 0.1567], ["Si", 0.8333, 0.5, 0.1567], ["Si", 0.0, 0.8333, 0.1567], ["Si", 0.0, 0.3333, 0.1567], ["C", 1.0, 0.5, 0.1696], ["C", 0.1667, 0.8333, 0.1696], ["C", 0.0, 0.0, 0.1696], ["C", 0.1667, 0.3333, 0.1696], ["C", 0.3333, 0.6667, 0.1696], ["C", 0.3333, 0.1667, 0.1696], ["C", 0.5, 0.5, 0.1696], ["C", 0.6667, 0.8333, 0.1696], ["C", 0.5, 1.0, 0.1696], ["C", 0.6667, 0.3333, 0.1696], ["C", 0.8333, 0.6667, 0.1696], ["C", 0.8333, 0.1667, 0.1696], ["Si", 1.0, 0.5, 0.2089], ["Si", 0.1667, 0.8333, 0.2089], ["Si", 0.0, 0.0, 0.2089], ["Si", 0.1667, 0.3333, 0.2089], ["Si", 0.3333, 0.6667, 0.2089], ["Si", 0.3333, 0.1667, 0.2089], ["Si", 0.5, 0.5, 0.2089], ["Si", 0.6667, 0.8333, 0.2089], ["Si", 0.5, 1.0, 0.2089], ["Si", 0.6667, 0.3333, 0.2089], ["Si", 0.8333, 0.6667, 0.2089], ["Si", 0.8333, 0.1667, 0.2089], ["C", 0.1667, 0.6667, 0.222], ["C", 0.3333, 0.0, 0.222], ["C", 0.1667, 0.1667, 0.222], ["C", 0.3333, 0.5, 0.222], ["C", 0.5, 0.8333, 0.222], ["C", 0.5, 0.3333, 0.222], ["C", 0.6667, 0.6667, 0.222], ["C", 0.8333, 0.0, 0.222], ["C", 0.6667, 0.1667, 0.222], ["C", 0.8333, 0.5, 0.222], ["C", 0.0, 0.8333, 0.222], ["C", 0.0, 0.3333, 0.222], ["H", 0.1667, 0.6667, 0.2442], ["H", 0.3333, 0.0, 0.2442], ["H", 0.1667, 0.1667, 0.2442], ["H", 0.3333, 0.5, 0.2442], ["H", 0.5, 0.8333, 0.2442], ["H", 0.5, 0.3333, 0.2442], ["H", 0.6667, 0.6667, 0.2442], ["H", 0.8333, 0.0, 0.2442], ["H", 0.6667, 0.1667, 0.2442], ["H", 0.8333, 0.5, 0.2442], ["H", 0.0, 0.8333, 0.2442], ["H", 0.0, 0.3333, 0.2442], ["O", 0.123, 0.4447, 0.8396], ["O", 0.5517, 0.2333, 0.7055], ["O", 0.3706, 0.6823, 0.8667], ["Ge", 0.0202, 0.9554, 0.6702], ["Be", 0.3901, 0.189, 0.937], ["Ge", 0.4956, 0.4474, 0.9077], ["O", 0.1905, 0.6929, 0.7054], ["O", 0.8278, 0.2707, 0.7392], ["Ge", 0.9015, 0.3882, 0.7667], ["O", 0.0246, 0.511, 0.6027], ["O", 0.9305, 0.7872, 0.7452], ["O", 0.5593, 0.8822, 0.9212], ["Ge", 0.5167, 0.4469, 0.7401], ["Ge", 0.7314, 0.8455, 0.8016], ["O", 0.3927, 0.724, 0.7434], ["O", 0.3474, 0.6923, 0.9663], ["O", 0.9777, 0.9768, 0.7041], ["Ge", 0.7939, 0.5546, 0.8031], ["O", 0.139, 0.9468, 0.8113], ["O", 0.8954, 0.9908, 0.8118], ["O", 0.7851, 0.7882, 0.9185], ["O", 0.1669, 0.741, 0.8478], ["O", 0.486, 0.4918, 0.6033], ["O", 0.6561, 0.8137, 0.9662], ["Ge", 0.1522, 0.159, 0.6185], ["O", 0.9419, 0.616, 0.646], ["O", 0.2594, 0.5144, 0.7866], ["Be", 0.3347, 0.3435, 0.9562], ["Ge", 0.3913, 0.1381, 0.7282], ["Ge", 0.0969, 0.6643, 0.6239], ["O", 0.6652, 0.3218, 0.6015], ["O", 0.008, 0.0103, 0.6013], ["O", 0.1022, 0.1257, 0.6532], ["Ge", 0.1789, 0.5921, 0.8622], ["O", 0.1764, 0.3274, 0.9668], ["O", 0.8525, 0.1785, 0.966], ["Ge", 0.5025, 0.6832, 0.8461], ["Ge", 0.4862, 0.5054, 0.6396], ["Ge", 0.582, 0.0443, 0.6718], ["O", 0.0717, 0.0756, 0.762], ["O", 0.6368, 0.6601, 0.8648], ["O", 0.0041, 0.0329, 0.9644], ["Ge", 0.6812, 0.3043, 0.9306], ["O", 0.8726, 0.6825, 0.6897], ["Be", 0.9824, 0.3639, 0.9059], ["O", 0.4874, 0.3685, 0.8758], ["O", 0.266, 0.1817, 0.7051], ["O", 0.6942, 0.074, 0.6999], ["O", 0.8295, 0.6646, 0.9668], ["O", 0.9794, 0.6768, 0.9189], ["O", 0.4071, 0.9545, 0.6849], ["O", 0.8674, 0.8529, 0.6489], ["O", 0.6396, 0.2009, 0.6513], ["Ge", 0.2951, 0.3465, 0.6926], ["O", 0.8279, 0.6717, 0.602], ["O", 0.1605, 0.3149, 0.6034], ["O", 0.7667, 0.4253, 0.7777], ["Ge", 0.5634, 0.7364, 0.7477], ["O", 0.4864, 0.5998, 0.917], ["O", 0.6554, 0.5352, 0.6501], ["O", 0.3522, 0.305, 0.9252], ["O", 0.6511, 0.8224, 0.6015], ["Ge", 0.1312, 0.3752, 0.8077], ["Ge", 0.8198, 0.6564, 0.9312], ["O", 0.1419, 0.8925, 0.6658], ["Ge", 0.793, 0.6918, 0.7203], ["Ge", 0.2384, 0.8118, 0.6777], ["Ge", 0.6214, 0.7661, 0.9307], ["Ge", 0.6533, 0.1698, 0.7252], ["O", 0.8124, 0.1671, 0.6027], ["O", 0.6761, 0.879, 0.7699], ["O", 0.3086, 0.1632, 0.6037], ["O", 0.9599, 0.3151, 0.7921], ["O", 0.3498, 0.7007, 0.602], ["O", 0.333, 0.1824, 0.9669], ["Ge", 0.4175, 0.8489, 0.9439], ["Ge", 0.5719, 0.4878, 0.848], ["O", 0.4438, 0.4832, 0.7101], ["O", 0.2544, 0.7818, 0.7879], ["O", 0.5076, 0.1743, 0.9227], ["O", 0.418, 0.2744, 0.7534], ["O", 0.0885, 0.5113, 0.8923], ["O", 0.525, 0.574, 0.7642], ["Ge", 0.0697, 0.0554, 0.7981], ["O", 0.1595, 0.8329, 0.9669], ["O", 0.5044, 0.0727, 0.7467], ["O", 0.4892, 0.9965, 0.9666], ["O", 0.8281, 0.3302, 0.9138], ["O", 0.6989, 0.512, 0.7317], ["O", 0.444, 0.5124, 0.8289], ["O", 0.5971, 0.9437, 0.6445], ["O", 0.4741, 0.4772, 0.9674], ["Ge", 0.1382, 0.7829, 0.814], ["O", 0.1489, 0.8168, 0.6028], ["O", 0.9289, 0.4526, 0.6913], ["O", 0.6868, 0.3397, 0.9662], ["O", 0.1557, 0.3894, 0.6999], ["O", 0.0265, 0.5298, 0.9642], ["Ge", 0.5072, 0.7892, 0.6239], ["O", 0.342, 0.3621, 0.6564], ["Ge", 0.6593, 0.1683, 0.6169], ["Ge", 0.2512, 0.6469, 0.7671], ["Ge", 0.817, 0.6793, 0.638], ["O", 0.265, 0.7803, 0.9226], ["O", 0.6733, 0.4804, 0.9207], ["Ge", 0.0875, 0.5024, 0.708], ["O", 0.0746, 0.5246, 0.7476], ["O", 0.509, 0.0138, 0.601], ["O", 0.0252, 0.2485, 0.9165], ["O", 0.1661, 0.2323, 0.8114], ["O", 0.2289, 0.9652, 0.7322], ["O", 0.2308, 0.705, 0.6487], ["O", 0.5953, 0.8318, 0.8245], ["Be", 0.9033, 0.567, 0.6788], ["Ge", 0.0645, 0.9636, 0.7347], ["O", 0.4766, 0.6584, 0.6485], ["Ge", 0.1076, 0.6885, 0.9429], ["Ge", 0.0058, 0.1885, 0.9493], ["O", 0.7506, 0.6908, 0.8026], ["O", 0.9791, 0.6248, 0.8049], ["O", 0.6923, 0.448, 0.8317], ["O", 0.6718, 0.7608, 0.7185]]}, "structure_after_r2scan": {"lattice_angstrom": [[9.228, 5.328, 0.0], [-9.228, 5.328, 0.0], [0.0, 0.0, 48.21]], "sites_fractional": [["Si", 0.0029, 0.4994, 0.5683], ["Si", 0.1616, 0.8286, 0.5688], ["Si", 0.999, 0.9993, 0.5679], ["Si", 0.1643, 0.3293, 0.5693], ["Si", 0.3354, 0.6707, 0.5677], ["Si", 0.3283, 0.1641, 0.5692], ["Si", 0.497, 0.4967, 0.5684], ["Si", 0.6626, 0.8296, 0.568], ["Si", 0.4991, 0.001, 0.5672], ["Si", 0.6656, 0.3326, 0.5676], ["Si", 0.8307, 0.6664, 0.5685], ["Si", 0.8296, 0.1649, 0.5686], ["C", 0.1668, 0.6663, 0.5551], ["C", 0.3292, 0.9975, 0.5564], ["C", 0.1654, 0.166, 0.5548], ["C", 0.3307, 0.4994, 0.5563], ["C", 0.5001, 0.8349, 0.5546], ["C", 0.4971, 0.3305, 0.5558], ["C", 0.6639, 0.6637, 0.5553], ["C", 0.8308, 0.998, 0.5561], ["C", 0.6657, 0.1667, 0.5543], ["C", 0.8343, 0.5004, 0.5561], ["C", 0.9978, 0.8319, 0.5555], ["C", 0.9986, 0.3308, 0.5562], ["Si", 0.1668, 0.6667, 0.5161], ["Si", 0.3321, 0.9995, 0.5166], ["Si", 0.1667, 0.1668, 0.5162], ["Si", 0.3325, 0.4996, 0.5166], ["Si", 0.5001, 0.8337, 0.5159], ["Si", 0.4991, 0.3325, 0.5164], ["Si", 0.6662, 0.666, 0.5163], ["Si", 0.8327, 0.9996, 0.5165], ["Si", 0.6667, 0.1666, 0.5158], ["Si", 0.8337, 0.5001, 0.5165], ["Si", 0.9997, 0.8331, 0.5163], ["Si", 0.9998, 0.3327, 0.5166], ["C", 0.1667, 0.5, 0.5033], ["C", 0.3333, 0.8333, 0.5033], ["C", 0.1667, 1.0, 0.5033], ["C", 0.3333, 0.3333, 0.5033], ["C", 0.5, 0.6667, 0.5033], ["C", 0.5, 0.1667, 0.5033], ["C", 0.6667, 0.5, 0.5033], ["C", 0.8333, 0.8333, 0.5033], ["C", 0.6667, 1.0, 0.5033], ["C", 0.8333, 0.3333, 0.5033], ["C", 0.0, 0.6667, 0.5033], ["C", 0.0, 0.1667, 0.5033], ["Si", 0.1667, 0.5, 0.464], ["Si", 0.3333, 0.8333, 0.464], ["Si", 0.1667, 1.0, 0.464], ["Si", 0.3333, 0.3333, 0.464], ["Si", 0.5, 0.6667, 0.464], ["Si", 0.5, 0.1667, 0.464], ["Si", 0.6667, 0.5, 0.464], ["Si", 0.8333, 0.8333, 0.464], ["Si", 0.6667, 1.0, 0.464], ["Si", 0.8333, 0.3333, 0.464], ["Si", 0.0, 0.6667, 0.464], ["Si", 0.0, 0.1667, 0.464], ["C", 0.1667, 0.6667, 0.4509], ["C", 0.3333, 0.0, 0.4509], ["C", 0.1667, 0.1667, 0.4509], ["C", 0.3333, 0.5, 0.4509], ["C", 0.5, 0.8333, 0.4509], ["C", 0.5, 0.3333, 0.4509], ["C", 0.6667, 0.6667, 0.4509], ["C", 0.8333, 0.0, 0.4509], ["C", 0.6667, 0.1667, 0.4509], ["C", 0.8333, 0.5, 0.4509], ["C", 0.0, 0.8333, 0.4509], ["C", 0.0, 0.3333, 0.4509], ["Si", 0.1667, 0.6667, 0.4117], ["Si", 0.3333, 0.0, 0.4117], ["Si", 0.1667, 0.1667, 0.4117], ["Si", 0.3333, 0.5, 0.4117], ["Si", 0.5, 0.8333, 0.4117], ["Si", 0.5, 0.3333, 0.4117], ["Si", 0.6667, 0.6667, 0.4117], ["Si", 0.8333, 0.0, 0.4117], ["Si", 0.6667, 0.1667, 0.4117], ["Si", 0.8333, 0.5, 0.4117], ["Si", 0.0, 0.8333, 0.4117], ["Si", 0.0, 0.3333, 0.4117], ["C", 1.0, 0.5, 0.3988], ["C", 0.1667, 0.8333, 0.3988], ["C", 0.0, 0.0, 0.3988], ["C", 0.1667, 0.3333, 0.3988], ["C", 0.3333, 0.6667, 0.3988], ["C", 0.3333, 0.1667, 0.3988], ["C", 0.5, 0.5, 0.3988], ["C", 0.6667, 0.8333, 0.3988], ["C", 0.5, 1.0, 0.3988], ["C", 0.6667, 0.3333, 0.3988], ["C", 0.8333, 0.6667, 0.3988], ["C", 0.8333, 0.1667, 0.3988], ["Si", 1.0, 0.5, 0.3595], ["Si", 0.1667, 0.8333, 0.3595], ["Si", 0.0, 0.0, 0.3595], ["Si", 0.1667, 0.3333, 0.3595], ["Si", 0.3333, 0.6667, 0.3595], ["Si", 0.3333, 0.1667, 0.3595], ["Si", 0.5, 0.5, 0.3595], ["Si", 0.6667, 0.8333, 0.3595], ["Si", 0.5, 1.0, 0.3595], ["Si", 0.6667, 0.3333, 0.3595], ["Si", 0.8333, 0.6667, 0.3595], ["Si", 0.8333, 0.1667, 0.3595], ["C", 0.1667, 0.6667, 0.3464], ["C", 0.3333, 0.0, 0.3464], ["C", 0.1667, 0.1667, 0.3464], ["C", 0.3333, 0.5, 0.3464], ["C", 0.5, 0.8333, 0.3464], ["C", 0.5, 0.3333, 0.3464], ["C", 0.6667, 0.6667, 0.3464], ["C", 0.8333, 0.0, 0.3464], ["C", 0.6667, 0.1667, 0.3464], ["C", 0.8333, 0.5, 0.3464], ["C", 0.0, 0.8333, 0.3464], ["C", 0.0, 0.3333, 0.3464], ["H", 0.1667, 0.6667, 0.3242], ["H", 0.3333, 0.0, 0.3242], ["H", 0.1667, 0.1667, 0.3242], ["H", 0.3333, 0.5, 0.3242], ["H", 0.5, 0.8333, 0.3242], ["H", 0.5, 0.3333, 0.3242], ["H", 0.6667, 0.6667, 0.3242], ["H", 0.8333, 0.0, 0.3242], ["H", 0.6667, 0.1667, 0.3242], ["H", 0.8333, 0.5, 0.3242], ["H", 0.0, 0.8333, 0.3242], ["H", 0.0, 0.3333, 0.3242], ["Si", 0.0067, 0.5063, 0.9989], ["Si", 0.1654, 0.8339, 0.0008], ["Si", 0.0013, 0.0048, 0.9989], ["Si", 0.1701, 0.335, 0.0015], ["Si", 0.3378, 0.6708, 0.0005], ["Si", 0.3356, 0.1674, 0.0007], ["Si", 0.4986, 0.4968, 0.0001], ["Si", 0.666, 0.8286, 0.9998], ["Si", 0.4993, 0.998, 0.0004], ["Si", 0.6711, 0.334, 0.9997], ["Si", 0.8319, 0.6652, 0.0003], ["Si", 0.8351, 0.1671, 1.0], ["C", 0.1698, 0.6693, 0.0133], ["C", 0.3334, 0.9999, 0.013], ["C", 0.1683, 0.1672, 0.0136], ["C", 0.3341, 0.5023, 0.0133], ["C", 0.5034, 0.8345, 0.0134], ["C", 0.5038, 0.3327, 0.0132], ["C", 0.6658, 0.6638, 0.013], ["C", 0.8326, 0.9988, 0.0124], ["C", 0.6675, 0.1657, 0.0123], ["C", 0.8375, 0.5013, 0.0125], ["C", 0.9987, 0.8357, 0.0122], ["C", 0.0021, 0.3362, 0.0123], ["Si", 0.167, 0.6667, 0.0523], ["Si", 0.3333, 0.0, 0.0522], ["Si", 0.1667, 0.1663, 0.0524], ["Si", 0.3333, 0.5005, 0.0524], ["Si", 0.5008, 0.8335, 0.0523], ["Si", 0.501, 0.3333, 0.0521], ["Si", 0.6663, 0.6658, 0.0521], ["Si", 0.8329, 0.9993, 0.0519], ["Si", 0.6666, 0.1662, 0.0519], ["Si", 0.8342, 0.5002, 0.0519], ["Si", 0.9994, 0.8342, 0.0519], ["Si", 0.0004, 0.3343, 0.052], ["C", 0.1667, 0.5, 0.0652], ["C", 0.3333, 0.8333, 0.0652], ["C", 0.1667, 1.0, 0.0652], ["C", 0.3333, 0.3333, 0.0652], ["C", 0.5, 0.6667, 0.0652], ["C", 0.5, 0.1667, 0.0652], ["C", 0.6667, 0.5, 0.0652], ["C", 0.8333, 0.8333, 0.0652], ["C", 0.6667, 1.0, 0.0652], ["C", 0.8333, 0.3333, 0.0652], ["C", 0.0, 0.6667, 0.0652], ["C", 0.0, 0.1667, 0.0652], ["Si", 0.1667, 0.5, 0.1045], ["Si", 0.3333, 0.8333, 0.1045], ["Si", 0.1667, 1.0, 0.1045], ["Si", 0.3333, 0.3333, 0.1045], ["Si", 0.5, 0.6667, 0.1045], ["Si", 0.5, 0.1667, 0.1045], ["Si", 0.6667, 0.5, 0.1045], ["Si", 0.8333, 0.8333, 0.1045], ["Si", 0.6667, 1.0, 0.1045], ["Si", 0.8333, 0.3333, 0.1045], ["Si", 0.0, 0.6667, 0.1045], ["Si", 0.0, 0.1667, 0.1045], ["C", 0.1667, 0.6667, 0.1175], ["C", 0.3333, 0.0, 0.1175], ["C", 0.1667, 0.1667, 0.1175], ["C", 0.3333, 0.5, 0.1175], ["C", 0.5, 0.8333, 0.1175], ["C", 0.5, 0.3333, 0.1175], ["C", 0.6667, 0.6667, 0.1175], ["C", 0.8333, 0.0, 0.1175], ["C", 0.6667, 0.1667, 0.1175], ["C", 0.8333, 0.5, 0.1175], ["C", 0.0, 0.8333, 0.1175], ["C", 0.0, 0.3333, 0.1175], ["Si", 0.1667, 0.6667, 0.1567], ["Si", 0.3333, 0.0, 0.1567], ["Si", 0.1667, 0.1667, 0.1567], ["Si", 0.3333, 0.5, 0.1567], ["Si", 0.5, 0.8333, 0.1567], ["Si", 0.5, 0.3333, 0.1567], ["Si", 0.6667, 0.6667, 0.1567], ["Si", 0.8333, 0.0, 0.1567], ["Si", 0.6667, 0.1667, 0.1567], ["Si", 0.8333, 0.5, 0.1567], ["Si", 0.0, 0.8333, 0.1567], ["Si", 0.0, 0.3333, 0.1567], ["C", 1.0, 0.5, 0.1696], ["C", 0.1667, 0.8333, 0.1696], ["C", 0.0, 0.0, 0.1696], ["C", 0.1667, 0.3333, 0.1696], ["C", 0.3333, 0.6667, 0.1696], ["C", 0.3333, 0.1667, 0.1696], ["C", 0.5, 0.5, 0.1696], ["C", 0.6667, 0.8333, 0.1696], ["C", 0.5, 1.0, 0.1696], ["C", 0.6667, 0.3333, 0.1696], ["C", 0.8333, 0.6667, 0.1696], ["C", 0.8333, 0.1667, 0.1696], ["Si", 1.0, 0.5, 0.2089], ["Si", 0.1667, 0.8333, 0.2089], ["Si", 0.0, 0.0, 0.2089], ["Si", 0.1667, 0.3333, 0.2089], ["Si", 0.3333, 0.6667, 0.2089], ["Si", 0.3333, 0.1667, 0.2089], ["Si", 0.5, 0.5, 0.2089], ["Si", 0.6667, 0.8333, 0.2089], ["Si", 0.5, 1.0, 0.2089], ["Si", 0.6667, 0.3333, 0.2089], ["Si", 0.8333, 0.6667, 0.2089], ["Si", 0.8333, 0.1667, 0.2089], ["C", 0.1667, 0.6667, 0.222], ["C", 0.3333, 0.0, 0.222], ["C", 0.1667, 0.1667, 0.222], ["C", 0.3333, 0.5, 0.222], ["C", 0.5, 0.8333, 0.222], ["C", 0.5, 0.3333, 0.222], ["C", 0.6667, 0.6667, 0.222], ["C", 0.8333, 0.0, 0.222], ["C", 0.6667, 0.1667, 0.222], ["C", 0.8333, 0.5, 0.222], ["C", 0.0, 0.8333, 0.222], ["C", 0.0, 0.3333, 0.222], ["H", 0.1667, 0.6667, 0.2442], ["H", 0.3333, 0.0, 0.2442], ["H", 0.1667, 0.1667, 0.2442], ["H", 0.3333, 0.5, 0.2442], ["H", 0.5, 0.8333, 0.2442], ["H", 0.5, 0.3333, 0.2442], ["H", 0.6667, 0.6667, 0.2442], ["H", 0.8333, 0.0, 0.2442], ["H", 0.6667, 0.1667, 0.2442], ["H", 0.8333, 0.5, 0.2442], ["H", 0.0, 0.8333, 0.2442], ["H", 0.0, 0.3333, 0.2442], ["O", 0.1159, 0.4063, 0.8412], ["O", 0.557, 0.2202, 0.706], ["O", 0.3753, 0.6352, 0.8681], ["Ge", 0.0234, 0.9464, 0.6709], ["Be", 0.391, 0.1849, 0.9374], ["Ge", 0.4997, 0.4364, 0.9065], ["O", 0.2077, 0.6718, 0.7044], ["O", 0.8214, 0.2404, 0.7405], ["Ge", 0.9223, 0.3629, 0.7654], ["O", 0.0261, 0.5051, 0.6023], ["O", 0.9264, 0.7566, 0.7451], ["O", 0.556, 0.8691, 0.9209], ["Ge", 0.5002, 0.4152, 0.7386], ["Ge", 0.7342, 0.811, 0.8014], ["O", 0.3973, 0.7225, 0.7464], ["O", 0.3473, 0.6861, 0.9664], ["O", 0.977, 0.9598, 0.705], ["Ge", 0.8003, 0.536, 0.8052], ["O", 0.1623, 0.9347, 0.8117], ["O", 0.9017, 0.9475, 0.8126], ["O", 0.7859, 0.7815, 0.9181], ["O", 0.2175, 0.723, 0.8429], ["O", 0.489, 0.4875, 0.6019], ["O", 0.6578, 0.8117, 0.966], ["Ge", 0.1557, 0.1565, 0.6186], ["O", 0.9416, 0.6015, 0.6457], ["O", 0.2638, 0.5149, 0.7917], ["Be", 0.3359, 0.3417, 0.9559], ["Ge", 0.3848, 0.1103, 0.7256], ["Ge", 0.0997, 0.6578, 0.6234], ["O", 0.6646, 0.3216, 0.6016], ["O", 0.0094, 0.0085, 0.6017], ["O", 0.1038, 0.1153, 0.6535], ["Ge", 0.1873, 0.5645, 0.8619], ["O", 0.176, 0.3241, 0.9665], ["O", 0.8532, 0.1762, 0.9659], ["Ge", 0.5037, 0.6452, 0.8453], ["Ge", 0.4891, 0.4914, 0.6377], ["Ge", 0.5788, 0.0307, 0.6713], ["O", 0.0708, 0.0441, 0.7625], ["O", 0.6402, 0.6171, 0.8617], ["O", 0.0036, 0.028, 0.9646], ["Ge", 0.6835, 0.2958, 0.9311], ["O", 0.8558, 0.6426, 0.6908], ["Be", 0.9818, 0.3516, 0.9057], ["O", 0.4832, 0.3378, 0.8762], ["O", 0.27, 0.1506, 0.7001], ["O", 0.6884, 0.0526, 0.6996], ["O", 0.8274, 0.6599, 0.9665], ["O", 0.9805, 0.6699, 0.9191], ["O", 0.402, 0.9534, 0.6843], ["O", 0.8678, 0.8384, 0.6507], ["O", 0.6459, 0.1894, 0.6513], ["Ge", 0.2977, 0.3159, 0.6884], ["O", 0.8299, 0.6699, 0.6021], ["O", 0.1608, 0.3111, 0.6036], ["O", 0.8423, 0.4574, 0.7779], ["Ge", 0.5577, 0.7106, 0.7484], ["O", 0.4939, 0.5914, 0.9155], ["O", 0.6566, 0.5226, 0.649], ["O", 0.3546, 0.301, 0.925], ["O", 0.6468, 0.8141, 0.6018], ["Ge", 0.1429, 0.3531, 0.809], ["Ge", 0.8203, 0.6494, 0.9309], ["O", 0.129, 0.8646, 0.6673], ["Ge", 0.7833, 0.6556, 0.7217], ["Ge", 0.2393, 0.7981, 0.6783], ["Ge", 0.6216, 0.7565, 0.931], ["Ge", 0.6498, 0.1474, 0.7253], ["O", 0.8138, 0.1663, 0.6027], ["O", 0.6789, 0.8504, 0.7703], ["O", 0.3099, 0.159, 0.6035], ["O", 0.9771, 0.2855, 0.7905], ["O", 0.3451, 0.6943, 0.6018], ["O", 0.3332, 0.1806, 0.9669], ["Ge", 0.4182, 0.8417, 0.9441], ["Ge", 0.5595, 0.4393, 0.8462], ["O", 0.4475, 0.4507, 0.7061], ["O", 0.1731, 0.7184, 0.7824], ["O", 0.5088, 0.169, 0.9233], ["O", 0.3972, 0.2409, 0.7509], ["O", 0.0881, 0.4987, 0.8915], ["O", 0.4835, 0.5341, 0.7615], ["Ge", 0.0775, 0.0287, 0.7985], ["O", 0.1589, 0.8302, 0.9669], ["O", 0.4963, 0.0472, 0.7455], ["O", 0.4908, 0.9913, 0.9663], ["O", 0.8275, 0.32, 0.9133], ["O", 0.6872, 0.4835, 0.7368], ["O", 0.4327, 0.4714, 0.8282], ["O", 0.5823, 0.918, 0.646], ["O", 0.4739, 0.4765, 0.9672], ["Ge", 0.1318, 0.7579, 0.8157], ["O", 0.1475, 0.8114, 0.6031], ["O", 0.9392, 0.4348, 0.6899], ["O", 0.6898, 0.3384, 0.9662], ["O", 0.1609, 0.3622, 0.696], ["O", 0.0273, 0.5256, 0.9643], ["Ge", 0.5002, 0.7715, 0.6239], ["O", 0.3455, 0.3379, 0.6524], ["Ge", 0.6614, 0.1691, 0.6161], ["Ge", 0.2451, 0.6218, 0.7667], ["Ge", 0.8198, 0.6685, 0.638], ["O", 0.2651, 0.7739, 0.9229], ["O", 0.6767, 0.472, 0.92], ["Ge", 0.1012, 0.4811, 0.7046], ["O", 0.0899, 0.4847, 0.7449], ["O", 0.5105, 0.0135, 0.6014], ["O", 0.0242, 0.2373, 0.9164], ["O", 0.1735, 0.2069, 0.8111], ["O", 0.2224, 0.9365, 0.73], ["O", 0.2315, 0.6955, 0.6486], ["O", 0.5983, 0.7961, 0.8243], ["Be", 0.9008, 0.5423, 0.678], ["Ge", 0.0579, 0.9317, 0.7347], ["O", 0.4675, 0.6355, 0.6477], ["Ge", 0.1085, 0.6851, 0.9435], ["Ge", 0.0054, 0.1825, 0.9496], ["O", 0.7278, 0.6444, 0.7962], ["O", 0.9528, 0.6357, 0.8252], ["O", 0.6684, 0.3964, 0.8263], ["O", 0.6652, 0.7291, 0.7194]]}, "definitions": "The barrier for holes is the channel's valence edge less the insulator's, and that for electrons is the insulator's conduction edge less the channel's. By our own rule, the glass's valence edge passes over one filled level for every 20 anions, which in oxides usually puts it 0.2 to 0.7 eV under the highest, and with nitrogen can put it further. Its conduction edge passes over up to as many empty levels that are spread over fewer than ten atoms.", "run_times": ["r²SCAN and HSE06 on the channel's crystal (8 atoms): 8 s on 16 vCPUs (Intel Xeon).", "melt, quench and vibrations of the glass with PET-MAD, 6 runs (116 atoms): 1,809 to 2,325 s each on 4 vCPUs (AMD EPYC).", "r²SCAN relaxation of the glass in the DFT code, 6 runs (116 atoms): 219 to 314 s each on 16 vCPUs (Intel Xeon).", "levels of the glass in the DFT code, once with HSE06 and twice with dielectric-dependent PBE0, 6 runs (116 atoms): 659 to 885 s each on 16 vCPUs (Intel Xeon).", "melt and quench of the insulator on the channel with PET-MAD, 10 runs (290 atoms): 840 to 2,121 s each on 16 vCPUs (AMD EPYC, Intel Xeon).", "r²SCAN relaxation of the stack in the DFT code, 10 runs (386 atoms): 261 to 732 s each on 16 vCPUs (Intel Xeon)."]}